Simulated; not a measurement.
{"material": "amorphous SiO₂/largely crystalline HfO₂ with an oxide layer of Sm, at 10.9×10¹⁴ cations/cm²", "family": "thinner and thicker dipole layers between amorphous silica and largely crystalline hafnia", "design": {"dopant": "Sm", "codopant": null, "share": 50, "cations": 12}, "added_cations_1e14_per_cm2": {"Sm": 10.88}, "method": "Learned potentials made this structure. NEP89 quenched the two films, and PET-MAD relaxed them, and then, with every mass set to 25 u, melted the middle of the stack at 5000 K, held it at 3200 K for 4.5 ps, cooled it to 1400 K in 9 ps and then to 100 K, and relaxed it. r²SCAN in our DFT code at 500 eV (PAW, Γ point, dipole correction) then relaxed it for up to 12 steps, towards 0.12 eV/Å. Atoms tagged 0 stayed where the potentials put them, and those tagged 2 moved as one body. The undoped stacks' and crystalline oxides' values were calculated beforehand in our DFT code, with the same PAW files. A threshold shift is the vacuum step of a blank, which is the same stack with a layer of HfO₂, less this stack's. The learned potential is poor for open 4f shells, so it melted Y in place of Sm, and only the DFT relaxation tells the two apart. There Sm is trivalent, with its 4f electrons held in the core, so their levels are left out of the gap. The blank's layer has as many cations as this one. What HSE06 adds to the blank is taken from a blank with eight. No cell was tested for whether bonds still join the silica to the hafnia.", "check_against_measurements": "At this dose the method failed its check. With La, Al and Y, mean shifts from the blank were 0.37 V off, where predicting no shift gives 0.29, though the three came out in the measured order. From the stack with no layer, which wasn't the check's zero, they were 0.20 V off. The measured values were interpolated or scaled from other doses, and the other elements and quantities are unchecked at this one. No measured shift was compared for Sm.", "limits": "There is no silicon channel, gate metal or fixed charge, and the layer was put at the interface by hand. The potentials have no explicit long-range electrostatics. PET-MAD's energies favour large dipoles more than r²SCAN's do, so it probably exaggerates differences between layers. The slab's free faces can set its gap. The melt's height is fixed by an assumed volume for each oxide, which the added thickness mostly repeats.", "note": "This is one small glass. Its step scatters from glass to glass by 0.6 to 1.2 V, depending on the layer, so only the mean of many is a prediction. A state's shares are as our DFT code divides it among the atoms, and another division would give other shares.", "caution": "Some of these results are doubtful; see the notes after them.", "zero_of_the_shifts": "The blank only adds HfO₂ to HfO₂, which should shift nothing, yet its vacuum step lies 0.41 ± 0.05 V from that of the stack with no layer, for an unknown cause. So the zero of these shifts is unsure by about that much, and those from the blank were mostly more negative than the measured ones.", "threshold_shift_of_all_cells_V": {"mean": -0.687, "standard_error": 0.083, "cells": 125, "mean_from_the_stack_with_no_layer": -0.275}, "r2SCAN": {"vacuum_step_hafnia_less_silica_eV": -1.24, "slab_gap_eV": 4.252, "highest_filled_state_shares": {"Si": 0.0, "O": 0.96, "Hf": 0.02, "Sm": 0.02}, "lowest_empty_state_shares": {"Si": 0.0, "O": 0.39, "Hf": 0.6, "Sm": 0.0}, "threshold_shift_V": -0.447, "largest_force_left_eV_per_angstrom": 0.21, "dopants": {"Sm": {"effective_coordination_number": 5.58, "oxygen_bond_angstrom": 2.332, "share_of_its_oxygens_on_Si": 0.26, "share_of_its_oxygens_on_Hf": 0.64}}, "Si_O_Si_bridges": 44, "oxygens_on_one_Si": 8, "O_O_bonds": 0}, "structure_from_the_learned_potentials": {"cell_angstrom": [10.5, 10.5, 31.0], "elements": "Si O Si O O O O O O Si O O O O Si Si O Si O Si O O O O Si O Si Si O O Si O O Si Si Si O O O Si O Si O O O Si Si Si Si O O O O O O O O O O O Si Si O O Si O O Si O O O O Hf O O O O O O O O O O O Hf Hf Hf O Hf O O O O O Hf Hf O O Hf O Hf O O O Hf O O O O Hf Hf O O Hf O O O O Hf Hf O O Hf Hf O O Hf O O Hf O O O Hf Hf O O O Hf O Hf O Hf O O O Sm O O Sm O O Sm O Sm O O O O Sm O Sm Sm O O O O O Sm Sm Sm O Sm Sm", "tags": "111010101100101011100001100001100000100110101101111001101110001000011100111121222112111212221112212122221211222122212111211211122111122112212222111111111111111111111111111111", "positions_angstrom": [[4.678, 10.011, 12.781], [10.353, 1.095, 10.543], [2.616, 7.915, 13.145], [9.895, 1.526, 6.321], [6.124, 2.626, 12.742], [2.95, 8.216, 5.599], [3.292, 6.634, 13.845], [3.954, 6.67, 9.024], [7.236, 1.264, 14.829], [10.036, 1.091, 12.184], [7.539, 0.433, 5.553], [5.524, 9.154, 5.524], [1.431, 7.47, 12.055], [8.316, 4.594, 7.965], [6.801, 9.025, 10.96], [4.426, 3.384, 8.847], [3.673, 8.82, 12.313], [6.961, 5.311, 8.617], [1.28, 4.348, 12.563], [0.412, 2.685, 6.864], [1.203, 8.597, 7.51], [1.874, 0.763, 8.489], [1.94, 2.366, 6.448], [6.328, 6.739, 8.035], [8.145, 6.343, 11.342], [10.326, 4.081, 6.299], [7.068, 9.426, 5.994], [8.041, 10.284, 8.594], [0.317, 2.795, 8.493], [5.647, 8.404, 10.015], [1.865, 2.926, 12.109], [9.375, 7.399, 7.545], [2.1, 6.208, 7.094], [9.219, 7.242, 5.927], [4.06, 9.236, 6.254], [2.875, 1.327, 7.299], [0.917, 1.783, 12.817], [3.12, 4.274, 8.519], [8.546, 5.795, 5.602], [7.48, 2.346, 13.67], [6.203, 9.543, 12.363], [1.636, 7.568, 6.321], [7.95, 7.934, 11.225], [5.764, 4.244, 8.494], [7.39, 5.586, 10.14], [4.748, 2.368, 11.905], [8.265, 1.59, 6.43], [5.122, 7.717, 8.657], [0.658, 6.907, 10.746], [4.704, 3.011, 10.421], [7.548, 10.208, 10.115], [0.289, 7.352, 5.394], [3.415, 0.221, 6.255], [9.817, 6.076, 11.257], [4.439, 10.376, 14.321], [9.588, 9.929, 8.258], [7.77, 5.732, 12.745], [4.418, 0.797, 11.802], [9.775, 10.162, 12.8], [7.849, 1.303, 8.008], [10.303, 8.498, 8.308], [2.657, 5.803, 8.568], [1.542, 5.989, 9.743], [7.112, 9.356, 7.626], [8.732, 4.411, 6.421], [4.313, 8.902, 7.805], [8.168, 8.371, 5.393], [0.976, 1.728, 9.524], [1.96, 2.552, 10.536], [0.071, 8.122, 9.848], [4.19, 2.051, 7.944], [7.878, 3.098, 5.928], [3.957, 6.771, 16.699], [9.045, 1.504, 17.419], [8.486, 7.837, 19.446], [3.694, 8.676, 17.272], [0.754, 4.213, 25.606], [4.373, 0.742, 21.93], [4.256, 4.214, 25.606], [0.755, 9.462, 25.607], [9.507, 1.804, 23.597], [2.874, 8.802, 20.563], [6.142, 5.676, 19.958], [7.755, 9.461, 25.606], [4.166, 5.027, 20.069], [7.658, 7.646, 17.576], [7.581, 9.66, 20.217], [4.257, 9.462, 25.606], [1.128, 9.879, 20.259], [6.006, 9.779, 23.787], [6.004, 1.806, 23.597], [9.507, 9.779, 23.786], [7.738, 0.54, 21.942], [0.326, 4.202, 15.169], [0.872, 4.554, 19.771], [2.505, 8.312, 25.177], [4.252, 7.022, 25.544], [6.17, 0.685, 19.788], [9.506, 3.062, 25.179], [7.826, 8.36, 21.777], [4.256, 5.647, 24.076], [7.758, 4.213, 25.607], [7.758, 7.02, 25.547], [4.257, 1.772, 25.553], [9.482, 1.696, 21.418], [2.505, 4.531, 23.788], [8.259, 5.698, 17.298], [6.055, 7.032, 16.466], [9.507, 4.526, 23.784], [6.006, 3.062, 25.18], [9.507, 8.311, 25.178], [7.538, 9.732, 17.948], [0.756, 7.02, 25.551], [4.257, 0.4, 24.081], [2.5, 7.058, 23.593], [4.226, 6.242, 21.809], [0.757, 1.771, 25.552], [2.512, 0.722, 19.636], [9.699, 10.082, 17.6], [2.226, 7.218, 21.544], [2.508, 1.809, 23.598], [0.736, 9.252, 18.457], [9.384, 6.944, 21.352], [2.506, 3.064, 25.181], [0.768, 0.614, 21.927], [0.462, 2.994, 20.92], [6.045, 1.824, 21.448], [6.007, 4.53, 23.788], [6.007, 7.055, 23.595], [6.227, 7.07, 21.471], [0.455, 8.276, 21.352], [0.699, 5.802, 21.955], [7.771, 5.806, 21.982], [7.757, 0.397, 24.079], [0.755, 5.649, 24.077], [9.585, 5.495, 19.902], [5.816, 8.526, 20.099], [7.756, 1.77, 25.549], [0.757, 0.399, 24.08], [7.905, 2.85, 20.765], [7.758, 5.646, 24.077], [9.509, 7.055, 23.595], [6.006, 8.312, 25.176], [2.507, 9.783, 23.789], [1.939, 8.859, 14.313], [8.794, 2.126, 12.634], [2.562, 4.714, 14.499], [3.418, 3.009, 12.721], [2.322, 6.032, 19.943], [6.838, 1.235, 16.966], [0.382, 0.069, 16.008], [4.598, 0.955, 17.337], [9.676, 4.868, 13.373], [4.462, 4.633, 15.666], [3.94, 3.127, 17.384], [9.494, 0.184, 19.933], [6.412, 3.384, 17.507], [10.076, 6.694, 14.49], [7.913, 3.719, 14.477], [0.288, 2.445, 16.382], [4.784, 3.335, 21.064], [7.76, 4.413, 19.208], [10.276, 8.894, 14.431], [4.264, 5.465, 18.14], [2.447, 2.275, 16.085], [2.802, 3.559, 19.459], [2.133, 6.099, 16.296], [0.343, 4.088, 17.936], [10.491, 5.958, 16.5], [2.984, 10.448, 15.86], [6.626, 4.875, 15.837], [9.239, 8.304, 16.537], [2.677, 2.081, 21.292], [4.293, 9.944, 19.144]]}, "structure_after_r2SCAN": {"cell_angstrom": [10.5, 10.5, 31.0], "elements": "Si O Si O O O O O O Si O O O O Si Si O Si O Si O O O O Si O Si Si O O Si O O Si Si Si O O O Si O Si O O O Si Si Si Si O O O O O O O O O O O Si Si O O Si O O Si O O O O Hf O O O O O O O O O O O Hf Hf Hf O Hf O O O O O Hf Hf O O Hf O Hf O O O Hf O O O O Hf Hf O O Hf O O O O Hf Hf O O Hf Hf O O Hf O O Hf O O O Hf Hf O O O Hf O Hf O Hf O O O Sm O O Sm O O Sm O Sm O O O O Sm O Sm Sm O O O O O Sm Sm Sm O Sm Sm", "tags": "111010101100101011100001100001100000100110101101111001101110001000011100111121222112111212221112212122221211222122212111211211122111122112212222111111111111111111111111111111", "positions_angstrom": [[4.601, 9.908, 12.641], [10.343, 1.007, 10.359], [2.55, 7.85, 13.11], [9.895, 1.526, 6.321], [6.09, 2.411, 12.645], [2.95, 8.216, 5.599], [3.284, 6.722, 14.037], [3.954, 6.67, 9.024], [7.453, 0.774, 14.353], [9.998, 0.958, 11.95], [7.539, 0.433, 5.553], [5.524, 9.154, 5.524], [1.44, 7.239, 12.032], [8.316, 4.594, 7.965], [6.806, 8.99, 10.941], [4.426, 3.384, 8.847], [3.613, 8.685, 12.208], [6.952, 5.31, 8.604], [1.286, 4.205, 12.356], [0.412, 2.685, 6.864], [1.203, 8.597, 7.51], [1.874, 0.763, 8.489], [1.94, 2.366, 6.448], [6.323, 6.727, 7.991], [8.066, 6.304, 11.364], [10.326, 4.081, 6.299], [7.068, 9.426, 5.994], [8.041, 10.284, 8.594], [0.317, 2.795, 8.493], [5.678, 8.365, 9.98], [1.859, 2.755, 12.015], [9.375, 7.399, 7.545], [2.1, 6.208, 7.094], [9.219, 7.242, 5.927], [4.06, 9.236, 6.254], [2.875, 1.327, 7.299], [0.834, 1.657, 12.69], [3.12, 4.274, 8.519], [8.546, 5.795, 5.602], [7.529, 2.033, 13.386], [6.143, 9.455, 12.322], [1.636, 7.568, 6.321], [7.933, 7.897, 11.284], [5.764, 4.244, 8.494], [7.318, 5.582, 10.144], [4.706, 2.203, 11.811], [8.265, 1.59, 6.43], [5.124, 7.703, 8.63], [0.606, 6.826, 10.706], [4.701, 2.993, 10.405], [7.562, 10.178, 10.118], [0.289, 7.352, 5.394], [3.415, 0.221, 6.255], [9.73, 6.028, 11.187], [4.354, 10.355, 14.144], [9.588, 9.929, 8.258], [7.648, 5.678, 12.768], [4.375, 0.644, 11.581], [9.702, 10.003, 12.441], [7.849, 1.303, 8.008], [10.303, 8.498, 8.308], [2.657, 5.803, 8.568], [1.496, 5.933, 9.696], [7.112, 9.356, 7.626], [8.732, 4.411, 6.421], [4.313, 8.902, 7.805], [8.168, 8.371, 5.393], [0.977, 1.696, 9.457], [2.008, 2.43, 10.459], [0.071, 8.095, 9.849], [4.19, 2.051, 7.944], [7.878, 3.098, 5.928], [3.909, 6.675, 16.238], [8.884, 1.302, 17.286], [8.763, 7.838, 19.105], [3.61, 8.518, 16.905], [0.869, 3.95, 25.204], [4.49, 0.49, 21.53], [4.371, 3.95, 25.204], [0.87, 9.199, 25.205], [9.622, 1.54, 23.195], [2.964, 8.602, 20.213], [6.331, 5.364, 19.528], [7.871, 9.198, 25.204], [4.274, 4.858, 19.595], [7.419, 7.45, 17.468], [7.667, 9.466, 19.911], [4.372, 9.198, 25.204], [1.194, 9.62, 19.851], [6.122, 9.516, 23.385], [6.119, 1.543, 23.195], [9.622, 9.515, 23.384], [7.849, 0.293, 21.578], [0.232, 4.143, 15.032], [0.908, 4.404, 19.488], [2.62, 8.048, 24.775], [4.368, 6.758, 25.142], [6.263, 0.457, 19.468], [9.622, 2.799, 24.777], [7.834, 8.114, 21.413], [4.371, 5.383, 23.674], [7.873, 3.949, 25.205], [7.873, 6.757, 25.145], [4.372, 1.509, 25.152], [9.584, 1.467, 21.065], [2.621, 4.268, 23.386], [8.119, 5.598, 16.961], [5.996, 7.019, 16.098], [9.622, 4.263, 23.382], [6.121, 2.798, 24.778], [9.622, 8.047, 24.776], [7.432, 9.539, 17.655], [0.871, 6.757, 25.149], [4.372, 0.136, 23.679], [2.615, 6.794, 23.191], [4.354, 5.999, 21.376], [0.872, 1.508, 25.15], [2.502, 0.498, 19.173], [9.589, 9.818, 17.411], [2.341, 6.989, 21.149], [2.623, 1.546, 23.197], [0.749, 8.964, 18.062], [9.475, 6.796, 20.951], [2.621, 2.8, 24.779], [0.865, 0.368, 21.526], [0.496, 2.824, 20.597], [6.154, 1.638, 21.07], [6.122, 4.266, 23.387], [6.122, 6.791, 23.193], [6.355, 6.725, 21.032], [0.583, 8.053, 21.03], [0.819, 5.538, 21.528], [7.911, 5.568, 21.598], [7.872, 0.133, 23.677], [0.871, 5.385, 23.675], [9.672, 5.452, 19.475], [6.065, 8.095, 19.444], [7.871, 1.507, 25.147], [0.873, 0.136, 23.678], [7.994, 2.606, 20.478], [7.873, 5.382, 23.675], [9.624, 6.791, 23.193], [6.121, 8.048, 24.775], [2.622, 9.52, 23.388], [1.758, 8.846, 14.118], [8.752, 2.0, 12.258], [2.427, 4.524, 14.384], [3.385, 2.781, 12.665], [2.414, 5.869, 19.528], [6.759, 0.963, 16.479], [0.203, -0.092, 15.804], [4.526, 0.788, 17.033], [9.652, 4.609, 13.182], [4.483, 4.536, 15.273], [3.989, 3.018, 17.021], [9.575, -0.043, 19.578], [6.422, 3.172, 16.975], [10.068, 6.538, 14.281], [7.999, 3.313, 14.291], [0.074, 2.269, 16.113], [4.894, 3.086, 20.509], [8.013, 3.933, 18.597], [10.001, 8.772, 14.208], [4.402, 5.387, 17.731], [2.333, 2.262, 15.73], [2.796, 3.436, 19.054], [2.111, 5.777, 16.302], [-0.005, 3.811, 17.789], [10.397, 5.98, 16.43], [2.768, 10.355, 15.682], [6.648, 4.887, 15.265], [9.039, 8.117, 16.327], [2.753, 1.883, 20.878], [4.401, 9.71, 18.779]]}, "notes_on_the_results": {"known_limit": "Where our DFT code holds a lanthanide's 4f shell in the core, it uses pslibrary's PAW files with an added f projector. That projector was set by agreement with VASP, so a repeat in VASP isn't wholly independent. "}, "run_times": ["melt and quench of 2 cells with the learned potential PET-MAD, 64 runs (174 atoms): 2,109 to 6,602 s each on 4 vCPUs (AMD EPYC, Intel Xeon).", "r²SCAN relaxation in our DFT code, 126 runs (174 atoms): 210 to 1,578 s each on 16 vCPUs (AMD EPYC, Intel Xeon).", "HSE06 single point in our DFT code, 4 runs (174 atoms): 785 to 1,140 s each on 16 vCPUs (AMD EPYC, Intel Xeon)."]}